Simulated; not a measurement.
{"formula": "C30H18F4", "space_group": "P-1", "property": "electric field gradients and quadrupole couplings", "method": {"name": "r²SCAN+rVV10", "program": "dft", "known_error": "In our tests on 74 crystals, 83 quadrupole couplings of various elements lay typically 10% from the measured ones, and within 25% four times in five, though small ones can be far off."}, "notes": ["The gradients are for atoms at rest. Vzz is the tensor's principal value of largest size. A coupling is the size of eQVzz/h, for the isotope's tabulated quadrupole moment Q (Stone, IAEA, INDC(NDS)-0833, 2021). A site's number counts its element's sites in the structure's order.", "Our tests had no ²H. Where water or a CH₃, NH₃ or NH₄ group turns, a measured coupling is an average, and can be far smaller."], "caution": "Some of these results are doubtful; see the notes after them.", "values": {"sites": {"C1": {"Vzz_1e21_V_per_m2": 2.54, "asymmetry": 0.09}, "C2": {"Vzz_1e21_V_per_m2": 2.57, "asymmetry": 0.39}, "C3": {"Vzz_1e21_V_per_m2": 2.27, "asymmetry": 0.35}, "C4": {"Vzz_1e21_V_per_m2": 2.65, "asymmetry": 0.14}, "C5": {"Vzz_1e21_V_per_m2": 2.84, "asymmetry": 0.33}, "C6": {"Vzz_1e21_V_per_m2": 2.5, "asymmetry": 0.56}, "C7": {"Vzz_1e21_V_per_m2": 1.77, "asymmetry": 0.12}, "C8": {"Vzz_1e21_V_per_m2": 2.66, "asymmetry": 0.46}, "C9": {"Vzz_1e21_V_per_m2": -4.37, "asymmetry": 0.83}, "C10": {"Vzz_1e21_V_per_m2": 2.95, "asymmetry": 0.34}, "C11": {"Vzz_1e21_V_per_m2": 2.99, "asymmetry": 0.21}, "C12": {"Vzz_1e21_V_per_m2": 2.91, "asymmetry": 0.12}, "C13": {"Vzz_1e21_V_per_m2": 1.5, "asymmetry": 0.18}, "C14": {"Vzz_1e21_V_per_m2": -4.42, "asymmetry": 0.81}, "C15": {"Vzz_1e21_V_per_m2": 1.53, "asymmetry": 0.2}, "H1": {"Vzz_1e21_V_per_m2": 2.8, "asymmetry": 0.08, "Vzz_axis": "towards a neighbouring C", "isotope": "2H", "quadrupole_coupling_size_MHz": 0.194, "highest_NQR_line_MHz": 0.149}, "H2": {"Vzz_1e21_V_per_m2": 2.94, "asymmetry": 0.08, "Vzz_axis": "towards a neighbouring C", "isotope": "2H", "quadrupole_coupling_size_MHz": 0.203, "highest_NQR_line_MHz": 0.156}, "H3": {"Vzz_1e21_V_per_m2": 2.91, "asymmetry": 0.09, "Vzz_axis": "towards a neighbouring C", "isotope": "2H", "quadrupole_coupling_size_MHz": 0.201, "highest_NQR_line_MHz": 0.156}, "H4": {"Vzz_1e21_V_per_m2": 2.91, "asymmetry": 0.06, "Vzz_axis": "towards a neighbouring C", "isotope": "2H", "quadrupole_coupling_size_MHz": 0.201, "highest_NQR_line_MHz": 0.154}, "H5": {"Vzz_1e21_V_per_m2": 2.89, "asymmetry": 0.07, "Vzz_axis": "towards a neighbouring C", "isotope": "2H", "quadrupole_coupling_size_MHz": 0.2, "highest_NQR_line_MHz": 0.154}, "H6": {"Vzz_1e21_V_per_m2": 2.93, "asymmetry": 0.08, "Vzz_axis": "towards a neighbouring C", "isotope": "2H", "quadrupole_coupling_size_MHz": 0.202, "highest_NQR_line_MHz": 0.156}, "H7": {"Vzz_1e21_V_per_m2": 2.92, "asymmetry": 0.06, "Vzz_axis": "towards a neighbouring C", "isotope": "2H", "quadrupole_coupling_size_MHz": 0.202, "highest_NQR_line_MHz": 0.154}, "H8": {"Vzz_1e21_V_per_m2": 2.92, "asymmetry": 0.07, "Vzz_axis": "towards a neighbouring C", "isotope": "2H", "quadrupole_coupling_size_MHz": 0.202, "highest_NQR_line_MHz": 0.154}, "H9": {"Vzz_1e21_V_per_m2": 2.83, "asymmetry": 0.06, "Vzz_axis": "towards a neighbouring C", "isotope": "2H", "quadrupole_coupling_size_MHz": 0.196, "highest_NQR_line_MHz": 0.15}, "F1": {"Vzz_1e21_V_per_m2": 27.3, "asymmetry": 0.18}, "F2": {"Vzz_1e21_V_per_m2": 27.4, "asymmetry": 0.17}}}, "structure": {"cell": {"a": 3.8, "b": 9.592, "c": 13.741, "alpha": 79.03, "beta": 87.42, "gamma": 86.07}, "sites": [["C", "2i", -0.0007, 0.1502, 0.4837], ["C", "2i", 0.0126, 0.301, 0.4652], ["C", "2i", 0.1475, 0.9236, 0.4263], ["C", "2i", 0.1515, 0.0739, 0.4098], ["C", "2i", 0.1624, 0.3732, 0.3797], ["C", "2i", 0.2292, 0.8749, 0.2553], ["C", "2i", 0.2898, 0.861, 0.0801], ["C", "2i", 0.294, 0.8422, 0.3526], ["C", "2i", 0.3169, 0.3923, 0.8828], ["C", "2i", 0.3201, 0.1533, 0.3245], ["C", "2i", 0.3231, 0.2981, 0.309], ["C", "2i", 0.3687, 0.7996, 0.1781], ["C", "2i", 0.3921, 0.3351, 0.9807], ["C", "2i", 0.4081, 0.7926, 0.0041], ["C", "2i", 0.4294, 0.3302, 0.8035], ["H", "2i", 0.0523, 0.9669, 0.229], ["H", "2i", 0.0995, 0.6402, 0.4798], ["H", "2i", 0.133, 0.9606, 0.0649], ["H", "2i", 0.1653, 0.4883, 0.367], ["H", "2i", 0.2973, 0.3865, 0.0411], ["H", "2i", 0.3575, 0.3823, 0.7295], ["H", "2i", 0.4565, 0.0973, 0.2714], ["H", "2i", 0.4581, 0.3543, 0.2438], ["H", "2i", 0.4627, 0.748, 0.3804], ["F", "2i", 0.122, 0.5171, 0.8649], ["F", "2i", 0.3232, 0.8518, 0.9102]], "relaxed_in": "r²SCAN+rVV10", "starting_structure": "a measured one from the Crystallography Open Database"}, "ground_state": {"method": "r²SCAN+rVV10", "program": "dft", "energy_above_hull_meV_per_atom": 221, "magnetic_order": "none"}, "notes_on_the_results": {"notes": ["Where the asymmetry is near 1, Vzz's sign and axis say little.", "The remaining notes are on the crystal's structure and ground state.", "Its volume ends 7% smaller than in the measured structure from which it began. The calculation leaves out thermal and zero-point expansion.", "In our tests on crystals of molecules, so narrow a gap in r²SCAN+rVV10 was typically 25 to 40% narrower than HSE06's, which may itself be too narrow."]}, "run_times": {"this_property": ["r²SCAN+rVV10 single point with electric field gradients (52 atoms, 96 k-points): 25 s on 16 vCPUs (AMD EPYC)."]}}